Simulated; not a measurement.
{"formula": "Sc3Mg3Rh2", "space_group": "P-62m", "property": "Bader charges", "method": {"name": "r²SCAN, with Bader's analysis of the density", "program": "our DFT code", "known_error": "In our tests on over 100 crystals, our DFT code's and VASP's mean charges of an element differed by 0.01 e in the median, and by about 0.3 e at most, in perchlorates, where our DFT code's match a calculation with all the electrons."}, "notes": ["A Bader charge is not an oxidation state: in a salt it's usually smaller, and in an alloy it also counts how the atoms share the space.", "Our own script averages the atoms' charges, and gives any maximum of the density on a bond between two like atoms of a non-metal or metalloid to those atoms.", "Electrons between the atoms, as in an electride, count as an atom's unless the density has a maximum there."], "structure": {"cell": {"a": 7.532, "c": 3.219}, "sites": [["Sc", "3f", 0.4271, 0, 0], ["Mg", "3g", 0.7687, 0, 0.5], ["Rh", "2d", "1/3", "2/3", 0.5]], "relaxed_in": "r²SCAN", "starting_structure": "a calculated one from the Alexandria database"}, "values": {"mean_charges_e": {"Sc": 1.39, "Mg": 0.75, "Rh": -3.22}, "mean_basin_volumes_Å3": {"Sc": 12.7, "Mg": 14.6, "Rh": 38.2}}, "ground_state": {"method": "r²SCAN", "program": "our DFT code", "energy_above_hull_meV_per_atom": 61, "magnetic_order": "none"}, "run_times": {"this_property": ["Our DFT code, r²SCAN single point with Bader charges (8 atoms, 735 k-points): 41 s on 4 vCPUs (AMD EPYC)."]}}